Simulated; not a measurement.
{"formula": "TiBr3", "space_group": "P-1", "property": "a calculation that gave no result", "of": {"calculation": "magnetocrystalline anisotropy", "settings": {"functional": "r2SCAN", "self-consistent": false}}, "method": {"name": "magnetocrystalline anisotropy, for the crystal as relaxed in r²SCAN+U+rVV10 (U = 1.4 eV on Ti)", "program": "dft"}, "notes": ["The remaining notes are on the crystal's structure and ground state.", "In our tests on five chlorides and bromides, the gap in r²SCAN with a U was up to 1.5 eV too narrow.", "r²SCAN+U+rVV10 can choose the wrong magnetic order, or give one to a crystal that really has none.", "A U can give moments to a compound with one d electron that really has none, as it does the metal SrVO₃, and VO₂, whose ions really pair.", "With a U, an order of the d orbitals can distort a crystal far more than it really does."], "caution": "The crystal's structure or ground state is in some doubt; see the notes after the results.", "structure": {"cell": {"a": 6.449, "b": 6.59, "c": 7.203, "alpha": 90.98, "beta": 116.03, "gamma": 119.29}, "sites": [["Ti", "2i", 0.1632, 0.3258, 0.0007], ["Br", "2i", 0.014, 0.4308, 0.2409], ["Br", "2i", 0.3105, 0.0794, 0.2406], ["Br", "2i", 0.3351, 0.2698, 0.7589]], "relaxed_in": "r²SCAN+U+rVV10 (U = 1.4 eV on Ti)", "starting_structure": "a measured one from the Crystallography Open Database"}, "ground_state": {"method": "r²SCAN+U+rVV10", "program": "dft", "energy_above_hull_meV_per_atom": 0, "magnetic_order": "ferromagnetic", "kind_of_order_is_decided_in_this_method": false}, "notes_on_the_results": {"notes": ["The anisotropy is not settled, since second variation couldn't be solved, and self-consistent runs alone aren't made for an order of so low a symmetry. The finest k-mesh has 80 points, with a smearing of 0.05 eV.", "The remaining notes are on the crystal's structure and ground state.", "The crystal's relaxation began in space group R-3 with 8 atoms in the primitive cell, and didn't keep that symmetry.", "The magnetic order is undecided, since the lowest states are too close to rank with confidence.", "The gap depends on the order: in r²SCAN+U+rVV10 and on the same k-points, another state, with opposed spins and no net moment, has a gap that is 0.09 eV wider."]}, "run_times": {"this_calculation": ["r²SCAN single point with force-theorem magnetic anisotropy, stopped by an error (8 atoms, 60 k-points, spin-polarised): 25 s on 16 vCPUs (AMD EPYC).", "r²SCAN single point, 2 runs (8 atoms, spin-polarised): 26 s (60 k-points) and 32 s (80 k-points) on 4 vCPUs (AMD EPYC).", "pymatgen, Ewald sums of magnetic dipoles: 1 s on 4 vCPUs (AMD EPYC).", "Together these used 11 vCPU-minutes."]}}